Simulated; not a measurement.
{"series": "Ions by the loss of Me from MMe(NMe2), in the gas", "what_changes": "the central atom, M", "about": "These values are gathered from the members' own records, and the series may have further members that aren't given here. A pair of members is compared in the methods that have both. The methods disagree on it if two put it in opposite orders, each by more than any stated margin, and it's otherwise too close to tell if one is within that margin. Signs are counted likewise. A percentage is null where the mean size is within the margin. Agreement between methods doesn't show that they're right.", "quantities": [{"quantity": "the threshold at 0 K of dissociative attachment, with the electron on what is lost, in eV", "methods_and_checks": ["A threshold is the least energy that an electron has to bring for the parts at rest, with no barrier or resonance calculated, and a negative one means that the step gives out energy. Single points in PySCF, in a triple-zeta basis with diffuse functions (quadruple zeta for CCSD(T)), on ωB97X-D3(BJ) structures, with a shared spin–orbit shift and, unless the value is vertical, zero-point energy. A member may never have been made. Each ion has the lowest form that any start reached. Other isomers weren't searched for, and may lie lower. Thresholds of attachment aren't checked against measurements."], "members": [{"member": "e⁻ + HfMe(NMe2) → Hf(NMe2) + CH3⁻", "ωB97M-V": 2.97, "PBE0-D3(BJ)": 3.04, "r²SCAN-D4": 3.08, "B2GP-PLYP-D3(BJ)": 3.07, "CCSD(T)": 3.0}, {"member": "e⁻ + ZnMe(NMe2) → Zn(NMe2) + CH3⁻", "ωB97M-V": 3.22, "PBE0-D3(BJ)": 3.21, "r²SCAN-D4": 3.14, "B2GP-PLYP-D3(BJ)": 3.21, "CCSD(T)": 3.28}, {"member": "e⁻ + BMe(NMe2) → B(NMe2) + CH3⁻", "ωB97M-V": 2.76, "PBE0-D3(BJ)": 3.22, "r²SCAN-D4": 3.22, "B2GP-PLYP-D3(BJ)": 2.96, "CCSD(T)": 2.75}, {"member": "e⁻ + AlMe(NMe2) → Al(NMe2) + CH3⁻", "ωB97M-V": 1.48, "PBE0-D3(BJ)": 1.82, "r²SCAN-D4": 1.9, "B2GP-PLYP-D3(BJ)": 1.67, "CCSD(T)": 1.58}, {"member": "e⁻ + GaMe(NMe2) → Ga(NMe2) + CH3⁻", "ωB97M-V": 1.01, "PBE0-D3(BJ)": 1.21, "r²SCAN-D4": 1.23, "B2GP-PLYP-D3(BJ)": 1.11, "CCSD(T)": 1.04}, {"member": "e⁻ + InMe(NMe2) → In(NMe2) + CH3⁻", "ωB97M-V": 0.77, "PBE0-D3(BJ)": 0.88, "r²SCAN-D4": 0.88, "B2GP-PLYP-D3(BJ)": 0.72, "CCSD(T)": 0.7}, {"member": "e⁻ + GeMe(NMe2) → Ge(NMe2) + CH3⁻", "ωB97M-V": 2.67, "PBE0-D3(BJ)": 2.72, "r²SCAN-D4": 2.63, "B2GP-PLYP-D3(BJ)": 2.7, "CCSD(T)": 2.67}, {"member": "e⁻ + SnMe(NMe2) → Sn(NMe2) + CH3⁻", "ωB97M-V": 2.41, "PBE0-D3(BJ)": 2.46, "r²SCAN-D4": 2.37, "B2GP-PLYP-D3(BJ)": 2.44, "CCSD(T)": 2.41}], "agreement": {"margin": 0.05, "all methods": {"on_each_member's_sign": {"agree": 8, "disagree": 0}, "on_each_pair's_order": {"agree": 26, "disagree": 2}}, "PBE0-D3(BJ) against ωB97M-V": {"on_each_member's_sign": {"agree": 8, "disagree": 0}, "on_each_pair's_order": {"agree": 26, "disagree": 1, "too_close_to_tell": 1}, "mean_difference": 0.159, "mean_absolute_difference_as_percent_of_the_mean_size": 7.5, "mean_absolute_difference_in_changes_between_members_as_percent_of_their_mean_size": 16.8}, "r²SCAN-D4 against ωB97M-V": {"on_each_member's_sign": {"agree": 8, "disagree": 0}, "on_each_pair's_order": {"agree": 26, "disagree": 2}, "mean_difference": 0.145, "mean_absolute_difference_as_percent_of_the_mean_size": 8.6, "mean_absolute_difference_in_changes_between_members_as_percent_of_their_mean_size": 22.1}, "B2GP-PLYP-D3(BJ) against ωB97M-V": {"on_each_member's_sign": {"agree": 8, "disagree": 0}, "on_each_pair's_order": {"agree": 28, "disagree": 0}, "mean_difference": 0.0737, "mean_absolute_difference_as_percent_of_the_mean_size": 4.1, "mean_absolute_difference_in_changes_between_members_as_percent_of_their_mean_size": 9.8}, "CCSD(T) against ωB97M-V": {"on_each_member's_sign": {"agree": 8, "disagree": 0}, "on_each_pair's_order": {"agree": 28, "disagree": 0}, "mean_difference": 0.0175, "mean_absolute_difference_as_percent_of_the_mean_size": 1.7, "mean_absolute_difference_in_changes_between_members_as_percent_of_their_mean_size": 5.3}}}, {"quantity": "the threshold at 0 K of dissociative ionisation, in eV", "methods_and_checks": ["A threshold is the least energy that an electron has to bring for the parts at rest, with no barrier or resonance calculated, and a negative one means that the step gives out energy. Single points in PySCF, in a triple-zeta basis with diffuse functions (quadruple zeta for CCSD(T)), on ωB97X-D3(BJ) structures, with a shared spin–orbit shift and, unless the value is vertical, zero-point energy. A member may never have been made. Each ion has the lowest form that any start reached. Other isomers weren't searched for, and may lie lower. The check that follows covers only the members that are marked as within it. On 16 measured thresholds of dissociative ionisation (of halomethanes, three hydrides and three carbonyls), ωB97M-V is off by a mean of 0.25 eV (2.1%), which passes the limit of 3% that was set beforehand, as do its trends."], "members": [{"member": "e⁻ + HfMe(NMe2) → Hf(NMe2)⁺ + CH3 + 2 e⁻", "note": "In the reference determinant of CCSD(T), Hf(NMe2)⁺ is a mixture of spins (⟨S²⟩ is 0.42, against 0.00 for a pure singlet), which makes CCSD(T) less sure.", "ωB97M-V": 8.92, "PBE0-D3(BJ)": 8.87, "r²SCAN-D4": 8.83, "B2GP-PLYP-D3(BJ)": 8.82, "CCSD(T)": 8.98}, {"member": "e⁻ + ZnMe(NMe2) → Zn(NMe2)⁺ + CH3 + 2 e⁻", "note": "In ωB97M-V the form found of Zn(NMe2)⁺ lies 1.19 eV above Zn and NMe2⁺ (rearranged), so it's at best metastable, and a loose complex of those would be lower.", "ωB97M-V": 10.54, "PBE0-D3(BJ)": 10.28, "r²SCAN-D4": 10.17, "B2GP-PLYP-D3(BJ)": 10.41, "CCSD(T)": 10.71}, {"member": "e⁻ + BMe(NMe2) → B(NMe2)⁺ + CH3 + 2 e⁻", "ωB97M-V": 11.24, "PBE0-D3(BJ)": 11.31, "r²SCAN-D4": 11.11, "B2GP-PLYP-D3(BJ)": 11.12, "CCSD(T)": 11.23}, {"member": "e⁻ + AlMe(NMe2) → Al(NMe2)⁺ + CH3 + 2 e⁻", "ωB97M-V": 9.24, "PBE0-D3(BJ)": 9.45, "r²SCAN-D4": 9.47, "B2GP-PLYP-D3(BJ)": 9.42, "CCSD(T)": 9.54}, {"member": "e⁻ + GaMe(NMe2) → Ga(NMe2)⁺ + CH3 + 2 e⁻", "ωB97M-V": 8.43, "PBE0-D3(BJ)": 8.43, "r²SCAN-D4": 8.43, "B2GP-PLYP-D3(BJ)": 8.49, "CCSD(T)": 8.62}, {"member": "e⁻ + InMe(NMe2) → In(NMe2)⁺ + CH3 + 2 e⁻", "ωB97M-V": 7.67, "PBE0-D3(BJ)": 7.56, "r²SCAN-D4": 7.52, "B2GP-PLYP-D3(BJ)": 7.55, "CCSD(T)": 7.7}, {"member": "e⁻ + GeMe(NMe2) → Ge(NMe2)⁺ + CH3 + 2 e⁻", "ωB97M-V": 9.12, "PBE0-D3(BJ)": 9.15, "r²SCAN-D4": 9.07, "B2GP-PLYP-D3(BJ)": 9.04, "CCSD(T)": 9.16}, {"member": "e⁻ + SnMe(NMe2) → Sn(NMe2)⁺ + CH3 + 2 e⁻", "ωB97M-V": 8.78, "PBE0-D3(BJ)": 8.73, "r²SCAN-D4": 8.65, "B2GP-PLYP-D3(BJ)": 8.63, "CCSD(T)": 8.76}], "agreement": {"margin": 0.05, "all methods": {"on_each_member's_sign": {"agree": 8, "disagree": 0}, "on_each_pair's_order": {"agree": 28, "disagree": 0}}, "PBE0-D3(BJ) against ωB97M-V": {"on_each_member's_sign": {"agree": 8, "disagree": 0}, "on_each_pair's_order": {"agree": 28, "disagree": 0}, "mean_difference": -0.02, "mean_absolute_difference_as_percent_of_the_mean_size": 1.1, "mean_absolute_difference_in_changes_between_members_as_percent_of_their_mean_size": 12.1}, "r²SCAN-D4 against ωB97M-V": {"on_each_member's_sign": {"agree": 8, "disagree": 0}, "on_each_pair's_order": {"agree": 28, "disagree": 0}, "mean_difference": -0.0862, "mean_absolute_difference_as_percent_of_the_mean_size": 1.6, "mean_absolute_difference_in_changes_between_members_as_percent_of_their_mean_size": 14.1}, "B2GP-PLYP-D3(BJ) against ωB97M-V": {"on_each_member's_sign": {"agree": 8, "disagree": 0}, "on_each_pair's_order": {"agree": 28, "disagree": 0}, "mean_difference": -0.0575, "mean_absolute_difference_as_percent_of_the_mean_size": 1.3, "mean_absolute_difference_in_changes_between_members_as_percent_of_their_mean_size": 9.2}, "CCSD(T) against ωB97M-V": {"on_each_member's_sign": {"agree": 8, "disagree": 0}, "on_each_pair's_order": {"agree": 28, "disagree": 0}, "mean_difference": 0.095, "mean_absolute_difference_as_percent_of_the_mean_size": 1.1, "mean_absolute_difference_in_changes_between_members_as_percent_of_their_mean_size": 9.9}}}, {"quantity": "the threshold at 0 K of dissociative attachment, with the electron on what remains, in eV", "methods_and_checks": ["A threshold is the least energy that an electron has to bring for the parts at rest, with no barrier or resonance calculated, and a negative one means that the step gives out energy. Single points in PySCF, in a triple-zeta basis with diffuse functions (quadruple zeta for CCSD(T)), on ωB97X-D3(BJ) structures, with a shared spin–orbit shift and, unless the value is vertical, zero-point energy. A member may never have been made. Each ion has the lowest form that any start reached. Other isomers weren't searched for, and may lie lower. Thresholds of attachment aren't checked against measurements."], "members": [{"member": "e⁻ + ZnMe(NMe2) → Zn(NMe2)⁻ + CH3", "ωB97M-V": 1.85, "PBE0-D3(BJ)": 1.79, "r²SCAN-D4": 1.66, "B2GP-PLYP-D3(BJ)": 1.81, "CCSD(T)": 1.91}, {"member": "e⁻ + InMe(NMe2) → In(NMe2)⁻ + CH3", "ωB97M-V": 0.7, "PBE0-D3(BJ)": 0.58, "r²SCAN-D4": 0.45, "B2GP-PLYP-D3(BJ)": 0.58, "CCSD(T)": 0.61}, {"member": "e⁻ + GeMe(NMe2) → Ge(NMe2)⁻ + CH3", "note": "The singlet of Ge(NMe2)⁻ lies too close to its triplet to be sure of its spin.", "ωB97M-V": 2.45, "PBE0-D3(BJ)": 2.26, "r²SCAN-D4": 2.05, "B2GP-PLYP-D3(BJ)": 2.4, "CCSD(T)": 2.4}, {"member": "e⁻ + SnMe(NMe2) → Sn(NMe2)⁻ + CH3", "ωB97M-V": 1.84, "PBE0-D3(BJ)": 1.68, "r²SCAN-D4": 1.48, "B2GP-PLYP-D3(BJ)": 1.81, "CCSD(T)": 1.79}], "agreement": {"margin": 0.05, "all methods": {"on_each_member's_sign": {"agree": 4, "disagree": 0}, "on_each_pair's_order": {"agree": 5, "disagree": 0, "too_close_to_tell": 1}}, "PBE0-D3(BJ) against ωB97M-V": {"on_each_member's_sign": {"agree": 4, "disagree": 0}, "on_each_pair's_order": {"agree": 5, "disagree": 0, "too_close_to_tell": 1}, "mean_difference": -0.133, "mean_absolute_difference_as_percent_of_the_mean_size": 7.7, "mean_absolute_difference_in_changes_between_members_as_percent_of_their_mean_size": 8.2}, "r²SCAN-D4 against ωB97M-V": {"on_each_member's_sign": {"agree": 4, "disagree": 0}, "on_each_pair's_order": {"agree": 5, "disagree": 0, "too_close_to_tell": 1}, "mean_difference": -0.3, "mean_absolute_difference_as_percent_of_the_mean_size": 17.5, "mean_absolute_difference_in_changes_between_members_as_percent_of_their_mean_size": 14.1}, "B2GP-PLYP-D3(BJ) against ωB97M-V": {"on_each_member's_sign": {"agree": 4, "disagree": 0}, "on_each_pair's_order": {"agree": 5, "disagree": 0, "too_close_to_tell": 1}, "mean_difference": -0.06, "mean_absolute_difference_as_percent_of_the_mean_size": 3.5, "mean_absolute_difference_in_changes_between_members_as_percent_of_their_mean_size": 5.3}, "CCSD(T) against ωB97M-V": {"on_each_member's_sign": {"agree": 4, "disagree": 0}, "on_each_pair's_order": {"agree": 5, "disagree": 0, "too_close_to_tell": 1}, "mean_difference": -0.0325, "mean_absolute_difference_as_percent_of_the_mean_size": 3.7, "mean_absolute_difference_in_changes_between_members_as_percent_of_their_mean_size": 8.6}}}]}